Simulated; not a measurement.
{"formula": "MgAu5Al", "space_group": "P4/mmm", "property": "band gap", "method": {"name": "HSE06, without phonons or spin–orbit coupling", "program": "dft", "known_error": "In our tests HSE06 closed several narrow gaps, of up to 0.3 eV, and an optical one of 0.75 eV. A zero can also be false where the real crystal has a lower symmetry."}, "structure": {"cell": {"a": 4.235, "c": 6.945}, "sites": [["Mg", "1a", 0, 0, 0], ["Au", "1c", 0.5, 0.5, 0], ["Au", "4i", 0, 0.5, 0.2847], ["Al", "1d", 0.5, 0.5, 0.5]], "relaxed_in": "r²SCAN", "starting_structure": "a guess, made by putting other elements into another crystal's structure, and relaxing or resizing it with learned potentials"}, "values": {"band_gap_eV": 0.0, "band_gap_with_spin_orbit_eV": null}, "ground_state": {"method": "r²SCAN", "program": "dft", "energy_above_hull_meV_per_atom": 5, "band_gap_eV": 0.0, "band_gap_with_spin_orbit_eV": 0.0, "magnetic_order": "none"}, "notes_on_the_results": {"notes": ["HSE06 with spin–orbit coupling wasn't run, since so plain a metal would have no gap with it either."]}, "run_times": {"this_property": ["HSE06 single point with band energies (7 atoms, 128 k-points, bands at 2 k-points): 21 s on 16 vCPUs (AMD EPYC)."]}}